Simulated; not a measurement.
{"formula": "BaPdZnSi2", "space_group": "I-4m2", "property": "optical response and colour of a metal", "method": {"name": "r²SCAN", "program": "dft", "known_error": "In our tests on 21 metals, its reflectance near 633 nm missed the measured one by 4 percentage points in the median, but by 19 to 28 in copper, TiN and AuAl₂, and in an earlier test by 38 in VN."}, "notes": ["The spectrum is that of independent particles, without local fields or spin–orbit coupling. The free electrons' damping isn't calculated, but taken as 0.1 eV. The transitions between bands are smeared by 0.1 eV, and their lifetimes, which would smooth peaks and dips, are left out.", "A reflectance is a flat surface's at normal incidence, and the colour is that of its mirror reflection in daylight. They and ε are means over polarisations. The film is free-standing and has that mean ε, and the sunlight is AM1.5G. The sphere is far smaller than the wavelength, and a value for a range is a mean over photon energy. The dip is the lowest clear local minimum from 390 to 750 nm, and its place is only rough.", "The lowest plasmon is taken as the first energy at which ε₁ rises through zero with an ε₂ under 2, or under 5 if that zero is sharp. The strongest peak of energy loss can lie far higher. Over 8 eV ε₁ often grazes zero, so the plasmon can be many eV wide, and another zero could have counted. Its energy hasn't been tested against measurement."], "values": {"unscreened_plasma_energy_of_free_electrons_eV": 4.9, "least_unscreened_plasma_energy_over_polarisations_eV": 4.73, "polarisation_of_plasmon_and_onset": "none, as they are those of the mean ε", "lowest_plasmon_eV": 12.54, "interband_onset_eV": null, "reflectance_percent": {"450 nm": 48, "550 nm": 40, "633 nm": 44, "650 nm": 44}, "permittivity_at_633_nm": {"ε1": 3.5, "ε2": 14}, "dip_in_reflectance": {"wavelength_nm": 530, "reflectance_percent": 40}, "interband_ε2": {"0.5 eV": 36, "0.75 eV": 24, "1 eV": 14, "1.25 eV": 10, "1.5 eV": 8.4, "2 eV": 13, "3 eV": 12, "5 eV": 6.4}, "colour_CIELAB": {"L*": 71, "a*": 5, "b*": -6, "C*": 8}, "sunlight_absorbed_by_an_opaque_piece_percent": 48, "daylight_through_a_10_nm_film_percent": 34, "width_of_hyperbolic_range_eV": 0.0, "absorption_of_a_small_sphere_in_water_um2_per_um3": {"400 to 700 nm": 16, "700 to 1350 nm": 10}, "mean_interband_ε2_from_800_to_2500_nm": 17}, "structure": {"cell": {"a": 4.4, "c": 10.336}, "sites": [["Ba", "2a", 0, 0, 0], ["Pd", "2c", 0, 0.5, 0.25], ["Zn", "2d", 0, 0.5, 0.75], ["Si", "4e", 0, 0, 0.3773]], "relaxed_in": "r²SCAN", "starting_structure": "a guess, made by putting other elements into a known structure and scaling its cell"}, "ground_state": {"method": "r²SCAN", "program": "dft", "energy_above_hull_meV_per_atom": 68, "magnetic_order": "none"}, "notes_on_the_results": {"notes": ["The free electrons' plasma energy is 4.90 eV (4.7 across c and 5.2 along c). The mean ε₁ first rises through zero at 1.50 eV, but with an ε₂ of 9.1 that is too damped to count as a plasmon. The lowest zero that is sharp, or has little loss, is the plasmon at 12.54 eV.", "Up to 8 eV, the mean ε₂ of the transitions between bands has local peaks of 37 at 0.5 eV and 16 at 2.7 eV. It is already over 1 at 0.3 eV, the lowest energy that is looked at, so no onset is given. A clear window, in which it stays under 1 just above the plasmon, is looked for only where the plasmon lies under 5 eV.", "At 633 nm, depending on the polarisation, it reflects 45% across c and 42% along c, a contrast of 3 points.", "Between 0.5 and 5 eV, a small sphere of it in water absorbs with its most prominent peak at 1.48 eV, where its cross-section for each volume is 15 μm² per μm³ and ε is −4.9 + 8.2i for the polarisation that absorbs most. By 5 eV that cross-section has risen further, to 62. The sphere's plasmon needs ε₁ near −3.5 and a small ε₂.", "From 4.78 eV to 5.56 eV, ε₁ is negative for one polarisation and positive for another, and that is the widest of several such stretches. But to count as hyperbolic it has to be larger in size than ε₂ in both, and no such range is 0.05 eV wide. Within that stretch it comes nearest at 4.89 eV, where ε is −0.90 + 6.7i across c and 0.74 + 5.5i along c."]}, "run_times": {"this_property": ["r²SCAN single point with independent-particle optics (5 atoms, 600 k-points, 65 bands, k·p interpolation between the k-points): 43 s on 4 vCPUs (AMD EPYC)."]}}